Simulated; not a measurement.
{"formula": "GdScS3", "space_group": "Pnma", "property": "relaxed structure and ground state", "method": {"name": "r²SCAN", "program": "dft", "in_general": "The crystal is relaxed with density functional theory in a plane-wave PAW code, using r²SCAN, a meta-GGA functional, with spin. DFT starts from a learned potential's guess (PET-MAD or PET-OMat) where that lies near the starting structure, and from the starting structure too where the guess goes far. A few collinear magnetic orders are tried wherever a moment survives, and the relaxation keeps the starting symmetry unless such an order lowers it. All this is at 0 K, for perfectly ordered crystals, without zero-point energy, spin–orbit coupling, a Hubbard U or long-range dispersion forces."}, "values": {"volume_Å3_per_atom": 21.57, "density_g_per_cm3": 4.6, "formation_energy_eV_per_atom": -2.285, "cohesive_energy_eV_per_atom": 5.67, "band_gap_eV": 2.09, "least_direct_gap_eV": 2.09, "magnetic_order": "antiferromagnetic", "net_spin_moment_μB_per_formula_unit": 0.0, "largest_atomic_spin_moment_μB": 6.97}, "structure": {"cell": {"a": 7.055, "b": 9.525, "c": 6.418}, "sites": [["Gd", "4c", 0.0993, 0.25, 0.4611], ["Sc", "4a", 0, 0, 0], ["S", "4c", 0.4549, 0.25, 0.6396], ["S", "8d", 0.1855, 0.5681, 0.6769]], "relaxed_in": "r²SCAN", "starting_structure": "a measured one from the Crystallography Open Database", "before_relaxation": {"space_group": "Pnma", "cell": {"a": 7.036, "b": 9.457, "c": 6.383}, "sites": [["Gd", "4c", 0.0985, 0.25, 0.4626], ["Sc", "4a", 0, 0, 0], ["S", "4c", 0.4553, 0.25, 0.6385], ["S", "8d", 0.1849, 0.5669, 0.6752]]}}, "measured": ["Measured at an unlisted temperature: a = 7.036 Å, b = 9.457 Å and c = 6.383 Å (Jin et al., Journal of Solid State Chemistry 182, 1075, 2009; COD 1528608). The relaxed volume is 1.5% larger. In the measured cell, the relaxed fractional coordinates put every atom within 0.02 Å of its measured place."], "notes_on_the_results": {"notes": ["Relaxed GdScS₃: space group Pnma, 20 atoms in the primitive cell, 21.57 Å³ per atom, 4.60 g/cm³", "Neighbours: Gd has 8 S (6 at 2.76 to 2.94 and 2 at 3.39 Å) [1 more S at 3.99 Å]. Sc has 6 S (2 at 2.54, 2 at 2.56 and 2 at 2.58 Å) [ScS₆ octahedron]. S1 has 2 Sc at 2.56 Å and 2 Gd at 2.76 Å. S2 has 2 Sc at 2.54 and 2.58 Å and 3 Gd (1 at 2.80, 1 at 2.94 and 1 at 3.39 Å). The shortest Gd–Sc distance is 3.70 Å.", "Formation energy: −2.285 eV per atom, from ferromagnetic hcp Gd (space group P6_3/mmc), hcp Sc (space group P6_3/mmc, ferromagnetic in r²SCAN, unlike the real metal; the moments lower it by about 40 meV per atom) and orthorhombic S₈ (space group Fddd).", "Magnetism: undecided, since the lowest states are too close to rank with confidence. One has a net moment of 3.5 μB per formula unit, and the results here are for another, which is antiferromagnetic, with no net moment. Spins are parallel out to 4.45 Å, and opposed in all of the Gd–Gd pairs at 4.99 Å and in none at 5.12 Å. The spins form alternating (010) layers, 4.8 Å apart. The pairs that S bridges at over 140° are Gd–S–Gd at 6.12 Å (151°), all opposed. The moments within atomic spheres, whose radii are about 0.4 of each atom's shortest bond and so grow with it, are Gd ±6.97 μB.", "This is the lowest state found from 13 collinear starts. On the structure relaxed from parallel spins, rougher runs with fewer k-points give the states these energies in meV per Gd, by the share of Gd–Gd pairs that are opposed: this order (none at 4.45 Å, all at 4.99 Å, none at 5.12 Å, all at 6.12 Å and none at 7.06 Å), −0.5; all at 4.45 Å, none at 4.99 Å, all at 5.12 Å, all at 6.12 Å and none at 7.06 Å, −0.4; none at 4.45 Å, half at 4.99 Å, all at 5.12 Å, half at 6.12 Å and none at 7.06 Å, −0.4; none at 4.45 Å, half at 4.99 Å, none at 5.12 Å, half at 6.12 Å and none at 7.06 Å, −0.3; parallel, 0. With the full k-points, and relaxed only where that promised a gain, this state lies 0.5 meV per Gd below parallel spins. Relaxing this order promised next to no gain, so its structure is the one to which the parallel start relaxed. The gap depends on the order: in r²SCAN and on the same k-points, the other state, with a net moment of 3.5 μB per formula unit, has a gap that is 0.07 eV narrower. In the rougher runs, an opposed order at −0.2 meV per Gd has a gap in r²SCAN that is 0.12 eV wider than parallel spins'. The list leaves out further states, from −0.2 up.", "Band gap (r²SCAN): 2.09 eV, direct, at Γ."]}, "run_times": {"this_calculation": ["r²SCAN single point, 10 runs (20 atoms, spin-polarised): from 22 s to 48 s (both of those: 18 k-points, light settings) on 4 vCPUs (Intel Xeon), summing to 5.1 min.", "r²SCAN single point, 11 runs (spin-polarised): from 9 s (40 atoms, 9 k-points, light settings) to 62 s (40 atoms, 8 k-points, light settings) on 16 vCPUs, summing to 5.1 min.", "r²SCAN relaxation (20 atoms, 24 k-points, spin-polarised, 5 steps): 19 s on 16 vCPUs (Intel Xeon).", "r²SCAN single point with band energies, 2 runs (20 atoms, 96 k-points, spin-polarised): 40 s (bands at 57 k-points) and 91 s (bands at 4 k-points) on 16 vCPUs.", "Together these used 2.4 vCPU-hours."]}}